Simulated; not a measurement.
{"formula": "AcPdSbH", "space_group": "P3m1", "property": "electric field gradients and quadrupole couplings", "method": {"name": "r²SCAN", "program": "our DFT code", "known_error": "In our tests on 74 crystals, 83 quadrupole couplings of various elements lay typically 10% from the measured ones, and within 25% four times in five, though small ones can be far off."}, "notes": ["The gradients are for atoms at rest. Vzz is the tensor's principal value of largest size. A coupling is the size of eQVzz/h, for the isotope's tabulated quadrupole moment Q (Stone, IAEA, INDC(NDS)-0833, 2021).", "Spin–orbit coupling is left out, which can move the gradients at and beside Sb. In our tests it moved some heavy elements' by next to nothing, and Bi's in Bi₂Se₃ by over half.", "The gradient at Pd is what is left of large parts that cancel. In our repeats of gradients over 0.3 × 10²¹ V/m² that passed our other checks, our DFT code's and VASP's sizes differed by over a quarter at 3 of 36 sites of Pd and 12 of 55 of Pt.", "We haven't compared a gradient at Ac with measurement, so the known error doesn't cover it.", "Our tests had no ²H."], "caution": "Some of these results are doubtful; see the notes after them.", "structure": {"cell": {"a": 4.665, "c": 4.474}, "sites": [["Ac", "1a", 0, 0, 0], ["Pd", "1b", "1/3", "2/3", 0.4451], ["Sb", "1c", "2/3", "1/3", 0.5173], ["H", "1b", "1/3", "2/3", 0.0586]], "relaxed_in": "r²SCAN", "starting_structure": "a calculated one from the Alexandria database"}, "values": {"sites": {"Ac": {"Vzz_1e21_V_per_m2": 5.79, "asymmetry": 0.0}, "Pd": {"Vzz_1e21_V_per_m2": 3.06, "asymmetry": 0.0, "isotope": "105Pd", "quadrupole_coupling_size_MHz": 48.8, "highest_NQR_line_MHz": 14.6}, "Sb": {"Vzz_1e21_V_per_m2": -9.59, "asymmetry": 0.0, "Vzz_axis": "along c", "isotope": "121Sb", "quadrupole_coupling_size_MHz": 126, "highest_NQR_line_MHz": 37.8}, "H": {"Vzz_1e21_V_per_m2": 0.34, "asymmetry": 0.0, "isotope": "2H", "quadrupole_coupling_size_MHz": 0.024, "highest_NQR_line_MHz": 0.018}}}, "ground_state": {"method": "r²SCAN", "program": "our DFT code", "energy_above_hull_meV_per_atom": 0, "magnetic_order": "none"}, "notes_on_the_results": {"notes": ["By Löwdin's projections, Sb's p orbital along the axis of Vzz holds 1.25 electrons, and the two across it 1.18 each on average. These counts move charge from anions to cations, so they compare only between sites with like neighbours, and to about 0.03 electron. In our tests an imbalance of under 0.2 electron followed the gradient poorly.", "At Ac, Pd and H, a coarser mesh of k-points may change the gradient by up to a quarter, or by 0.04 × 10²¹ V/m² where it is small."]}, "run_times": {"this_property": ["Our DFT code, r²SCAN single point with electric field gradients (4 atoms, 11,520 k-points): 39 s on 16 vCPUs (Intel Xeon).", "Our DFT code, r²SCAN single point with electric field gradients (4 atoms, 4,860 k-points): 37 s on 4 vCPUs (AMD EPYC).", "Our DFT code, r²SCAN single point (4 atoms, 2,940 k-points): 24 s on 4 vCPUs (AMD EPYC).", "Together these used 14 vCPU-minutes."]}}